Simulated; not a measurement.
{"formula": "NbSe2", "space_group": "P-6m2", "property": "relaxed structure and formation energy", "method": {"name": "r²SCAN+rVV10", "program": "dft", "known_error": "On layered crystals in our tests, it missed measured formation enthalpies by 0.08 eV per atom and volumes by 1.9% on average. Its competing phases and elements may have used any of our builds. Put on one zero, their energies agreed within 0.13 meV per atom in nine of ten, but about one magnetic run in fifty ended in another state."}, "notes": ["A learned potential took the relaxation's first steps, and DFT finished it. No distortion of lower symmetry was looked for, except any that an order of spins or orbitals brings, so the crystal may be unstable against one.", "The hull is built from a list of measured and predicted phases of these elements, in the same method. Most of those were relaxed by a learned potential and then loosely by DFT, which in a few left the potential's cell as it was.", "In our tests the cohesive energies of 22 transition metals missed by 0.4 eV per atom on average, and a compound carries its elements' errors in proportion.", "The states at the Fermi level are averaged over about 0.1 eV.", "A label such as Nb1 counts that element's sites, in the structure's order.", "The formation energy is relative to bcc Nb and trigonal Se.", "r²SCAN+rVV10 can give a metal moments that are too large, or that the real one lacks, and can choose the wrong order."], "caution": "Some of these results are doubtful; see the notes after them.", "values": {"formation_energy_eV_per_atom": -1.008, "energy_above_hull_meV_per_atom": 0, "cohesive_energy_eV_per_atom": 5.07, "band_gap_eV": 0.0, "states_at_fermi_level_per_eV_per_atom": 0.34, "unenhanced_sommerfeld_coefficient_mJ_per_K2_per_mol_of_atoms": 0.81, "density_g_per_cm3": 6.2, "volume_Å3_per_atom": 22.41, "magnetic_order": "ferromagnetic", "kind_of_order_is_decided_in_this_method": false, "net_moment_μB_per_formula_unit": 0.87, "dimensions_of_bonding": 2, "is_polar": false, "nearest_neighbours_Å": {"Nb–Se": 2.6}, "neighbours": {"Nb1, Nb2 and Nb3": "6 Se at 2.60 to 2.61 Å and 6 Nb at 3.47 Å [NbSe₆ trigonal prism]", "Se1, Se2, Se3 and Se4": "3 Nb at 2.60 to 2.61 Å"}, "lowest_mixture_of_other_formulas": [{"formula": "Nb7Se12", "space_group": "C2/m", "share_of_atoms": 0.704, "formation_energy_eV_per_atom": -1.029, "structure_is_by_analogy": true}, {"formula": "NbSe3", "space_group": "P2_1/m", "share_of_atoms": 0.296, "formation_energy_eV_per_atom": -0.801, "structure_is_from": "the Materials Project"}], "energy_above_that_mixture_meV_per_atom": -47}, "measured": ["Measured at an unlisted temperature: a = 3.440 Å and c = 25.240 Å (Brown and Beerntsen, Acta Crystallographica 18, 31, 1965; COD 2310534). The relaxed volume is 3.9% larger. In the measured cell, the relaxed fractional coordinates put every atom within 0.11 Å of its measured place.", "The measured superconducting critical temperature is 6.21 K, by magnetisation, on a single crystal (Patra et al., arXiv:2506.09413, 2025).", "Measured on NbSe2 (P63/mmc): Sommerfeld coefficient 6.36 mJ/(K² mol of atoms) (from 0.6 to 10 K, by relaxation calorimetry, on a single crystal).", "Measured on NbSe2 (2H, P63/mmc): Sommerfeld coefficient 6.17 mJ/(K²·mol of atoms).", "Measured: density 6.28 g/cm³ (layered hexagonal).", "Measured: volume 22.24 Å³/atom (diffraction).", "Measured: volume 21.56 Å³/atom (diffraction)."], "structure": {"cell": {"a": 3.474, "c": 25.723}, "sites": [["Nb", "1a", 0, 0, 0], ["Nb", "1d", "1/3", "2/3", 0.5], ["Nb", "2g", 0, 0, 0.2488], ["Se", "2g", 0, 0, 0.4351], ["Se", "2h", "1/3", "2/3", 0.0648], ["Se", "2i", "2/3", "1/3", 0.1842], ["Se", "2i", "2/3", "1/3", 0.3138]], "relaxed_in": "r²SCAN+rVV10", "before_relaxation": {"source": "a measured one from the Crystallography Open Database", "space_group": "P-6m2", "cell": {"a": 3.44, "c": 25.24}, "sites": [["Nb", "1a", 0, 0, 0], ["Nb", "1d", "1/3", "2/3", 0.5], ["Nb", "2g", 0, 0, 0.25], ["Se", "2g", 0, 0, 0.432], ["Se", "2h", "1/3", "2/3", 0.066], ["Se", "2i", "2/3", "1/3", 0.185], ["Se", "2i", "2/3", "1/3", 0.318]]}}, "notes_on_the_results": {"notes": ["Through its 6 Se, each Nb shares edges with 6 Nb.", "The strongest bonds, judged by their lengths, form layers, and the shortest contact between those is Se–Se at 3.67 Å.", "Another structure of this formula, a measured one (COD 1539310) in space group P6_3/mmc, is level with the crystal, and has nearly the same volume.", "The relaxed crystal is itself among the listed phases, one from the Materials Project, and the Materials Project or the COD lists a sample in its space group.", "The magnetic order is undecided, since the lowest states are too close to rank with confidence."]}, "run_times": {"relaxation_and_ground_state": ["r²SCAN+rVV10 single point (12 atoms, 49 k-points, spin-polarised): 3 s on one H100 GPU.", "r²SCAN+rVV10 single point, 9 runs (light settings): from 15 s (12 atoms, 242 k-points) to 11 min (24 atoms, 144 k-points, spin-polarised) on 4 vCPUs, summing to 22 min.", "r²SCAN+rVV10 single point, 2 runs (spin-polarised, light settings): 11 s (12 atoms, 242 k-points) and 49 s (24 atoms, 144 k-points) on 16 vCPUs (AMD EPYC).", "r²SCAN+rVV10 relaxation, 3 runs (12 atoms, spin-polarised): from 69 s (392 k-points, 4 steps) to 3.7 min (242 k-points, 7 steps) on 4 vCPUs, summing to 7.5 min.", "r²SCAN+rVV10 single point with band energies, 2 runs (12 atoms, 392 k-points, spin-polarised): 61 s (bands at 14 k-points) and 2.2 min (bands at 104 k-points) on 4 vCPUs.", "r²SCAN+rVV10 single point with band energies (12 atoms, 392 k-points, bands at 42 k-points, spin-polarised): 4 s on one H100 GPU.", "Together these used 2.4 vCPU-hours and 7 s of an H100."]}}